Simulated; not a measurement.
{"formula": "In6WO12", "space_group": "R-3", "property": "Seebeck coefficient against doping and temperature", "of": {"carriers": "holes"}, "method": {"name": "Boltzmann equation at a constant relaxation time, on r²SCAN's bands with spin–orbit coupling", "program": "The DFT code and BoltzTraP2 26.3.1", "known_error": "In our only tests with gaps over 1 eV in r²SCAN, on three oxides and TiCoSb, whose gaps reach 2.2 eV, it fell short of all 14 measured coefficients, typically by a third."}, "notes": ["BoltzTraP2 interpolated the bands from 76 k-points that symmetry leaves distinct, and misses further points near the edges by about 5 meV.", "Each mass is that of one parabolic band with as many holes and the same conductivity or Seebeck coefficient.", "The values without an axis are for grains of all orientations side by side.", "While one sign of carrier conducts, the coefficient depends on how the relaxation time changes with energy, and not on its length. The second set of values has scattering in proportion to the density of states, which in doped crystals missed measurements by more, nearly always falling short, and sometimes had the wrong sign.", "Doping only moves the Fermi level in the static crystal's bands, which is crude at 10²¹ per cm³. Phonon drag and polarons are left out, and whether the crystal can be so doped or so heated isn't calculated.", "The remaining notes are on the crystal's structure and ground state.", "The gap in r²SCAN is typically 20 to 30% too narrow, by our tests."], "caution": "Some of these results are doubtful; see the notes after them.", "structure": {"cell": {"a": 9.518, "c": 8.95}, "sites": [["In", "18f", 0.0331, 0.2493, 0.6442], ["W", "3a", 0, 0, 0], ["O", "18f", 0.0167, 0.1766, 0.8813], ["O", "18f", 0.0193, 0.2186, 0.3945]], "relaxed_in": "r²SCAN", "starting_structure": "a measured one from the Crystallography Open Database"}, "values": {"net_doping_per_cm3": [1e+18, 1e+19, 1e+20, 1e+21], "seebeck_coefficient_microvolt_per_K": {"300 K": [763, 565, 367, 174], "600 K": [847, 649, 451, 256], "900 K": [905, 707, 509, 313]}, "seebeck_coefficient_with_scattering_by_density_of_states_microvolt_per_K": {"300 K": [719, 520, 322, 122], "600 K": [800, 602, 404, 209], "900 K": [871, 673, 475, 282]}, "seebeck_coefficient_by_axis_microvolt_per_K": {"a": {"300 K": [761, 562, 364, 171], "600 K": [846, 648, 450, 256], "900 K": [904, 706, 508, 312]}, "c": {"300 K": [767, 569, 371, 178], "600 K": [849, 650, 452, 257], "900 K": [908, 709, 511, 316]}}, "conductivity_over_relaxation_time_1e18_per_ohm_m_s": {"300 K": [0.0036, 0.036, 0.36, 3.2], "600 K": [0.0021, 0.021, 0.21, 2.0], "900 K": [0.0016, 0.016, 0.16, 1.5]}, "conductivity_over_relaxation_time_by_axis_1e18_per_ohm_m_s": {"a": {"300 K": [0.0032, 0.032, 0.32, 2.9], "600 K": [0.0019, 0.019, 0.19, 1.7], "900 K": [0.0014, 0.014, 0.14, 1.3]}, "c": {"300 K": [0.0043, 0.043, 0.43, 4.0], "600 K": [0.0026, 0.026, 0.26, 2.4], "900 K": [0.002, 0.02, 0.19, 1.9]}}, "fermi_level_below_the_valence_band_top_eV": {"300 K": [-0.18, -0.12, -0.06, 0.01], "600 K": [-0.42, -0.3, -0.18, -0.05], "900 K": [-0.67, -0.49, -0.31, -0.13]}, "conductivity_mass_in_electron_masses": {"300 K": [7.8, 7.8, 7.9, 8.7], "600 K": [13, 13, 13, 14], "900 K": [18, 18, 18, 19]}, "seebeck_mass_in_electron_masses": {"300 K": [8.1, 8.1, 8.0, 7.6], "600 K": [7.7, 7.8, 7.8, 7.7], "900 K": [8.1, 8.1, 8.1, 8.1]}, "highest_power_factor_over_relaxation_time_1e10_W_per_m_K2_s": {"300 K": 9.7, "600 K": 13, "900 K": 15}, "doping_at_that_power_factor_per_cm3": {"300 K": 9e+20, "600 K": 1e+21, "900 K": 1e+21}, "seebeck_coefficient_at_that_power_factor_microvolt_per_K": {"300 K": 180, "600 K": 256, "900 K": 313}, "gap_of_these_bands_eV": 2.71}, "ground_state": {"method": "r²SCAN", "program": "dft", "energy_above_hull_meV_per_atom": 7, "magnetic_order": "none"}, "notes_on_the_results": {"notes": ["The holes are so heavy that they may hop rather than move in bands, which the calculation assumes.", "The bands have a gap of 2.71 eV, against a gap of 2.71 eV without spin–orbit coupling.", "Within 0.3 eV of their top, the valence bands have maxima at the zone-boundary point k = (0, 1, 0.5) (one valley), at Γ (one valley, 0.05 eV lower), at a point near k = (0.07, 0.72, 0.45) (one valley, 0.09 eV lower), at a point near k = (0, 1, 0.3) (2 valleys, 0.10 eV lower) and further off at other points. Here k is in the reciprocal axes of the conventional cell. Valleys with a barrier of under 15 meV between them count as one.", "The highest power factor is sought among the dopings of 10¹⁷ to 10²¹ per cm³ that give the coefficient the carriers' own sign, and leave the Fermi level within 0.5 eV of the gap. At 600 and 900 K it is still rising at one of those limits."]}, "run_times": {"this_property": ["r²SCAN+SOC single point with band energies, 3 runs (19 atoms, 54 k-points): from 37 s (bands at 19 k-points) to 76 s (bands at 65 k-points) on 16 vCPUs (AMD EPYC), summing to 2.7 min.", "BoltzTraP2, band interpolation and Boltzmann transport (19 atoms, 17 bands, 76 irreducible k-points): 5 s on 4 vCPUs (Intel Xeon).", "BoltzTraP2, band interpolation and search for valleys (19 atoms, 17 bands, 76 irreducible k-points): 3 s on 4 vCPUs (Intel Xeon).", "Together these used 43 vCPU-minutes."]}}